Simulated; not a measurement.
{"formula": "MgAl2(PO4)3", "space_group": "Cc", "property": "relaxed structure and formation energy", "method": {"name": "r²SCAN", "program": "dft", "known_error": "On oxides and halides in our tests, it missed measured formation enthalpies by 0.07 eV per atom and volumes by 1% on average. Its competing phases and elements may have used any of our builds. Put on one zero, their energies agreed within 0.13 meV per atom in nine of ten, but about one magnetic run in fifty ended in another state."}, "notes": ["The hull is built from a list of measured and predicted phases of these elements, in the same method. Most of those were relaxed by a learned potential and then loosely by DFT, which in a few left the potential's cell as it was.", "The states at the Fermi level are averaged over about 0.1 eV.", "A label such as Al1 counts that element's sites, in the structure's order.", "The formation energy is relative to hcp Mg, fcc Al, black P (measured enthalpies usually start from red P or else from white P, which lies higher) and O₂ molecules.", "Our list of phases has no other structure of this formula, so none was compared.", "r²SCAN can give a metal moments that are too large, or that the real one lacks, and can choose the wrong order."], "caution": "Some of these results are doubtful; see the notes after them.", "structure": {"cell": {"a": 13.204, "b": 12.825, "c": 8.926, "beta": 88.79}, "sites": [["Mg", "4a", -0.0023, 0.1245, -0.0077], ["Al", "4a", 0.1221, 0.4878, 0.2474], ["Al", "4a", 0.2618, 0.1258, 0.502], ["P", "4a", 0.0009, 0.3788, 0.988], ["P", "4a", 0.1444, 0.0172, 0.2467], ["P", "4a", 0.2467, 0.376, 0.5066], ["O", "4a", 0.0151, 0.267, 0.939], ["O", "4a", 0.0299, 0.4536, 0.8606], ["O", "4a", 0.0643, 0.4021, 0.1255], ["O", "4a", 0.0696, 0.0352, 0.8538], ["O", "4a", 0.0821, 0.0976, 0.1634], ["O", "4a", 0.1871, 0.4189, 0.6421], ["O", "4a", 0.2036, 0.4194, 0.3615], ["O", "4a", 0.1917, 0.0629, 0.6409], ["O", "4a", 0.2294, 0.0709, 0.3309], ["O", "4a", 0.233, 0.2572, 0.5055], ["O", "4a", 0.3574, 0.4033, 0.5174], ["O", "4a", 0.3891, 0.1028, 0.531]], "relaxed_in": "r²SCAN", "before_relaxation": {"source": "a calculated one from the Materials Project", "space_group": "Cc", "cell": {"a": 13.292, "b": 13.097, "c": 9.193, "beta": 90.01}, "sites": [["Mg", "4a", 0, 0.1271, 0], ["Al", "4a", 0.1277, 0.4999, 0.25], ["Al", "4a", 0.2602, 0.1265, 0.5001], ["P", "4a", 0.004, 0.3809, 0.9994], ["P", "4a", 0.1404, 0.0005, 0.2499], ["P", "4a", 0.2483, 0.3742, 0.5005], ["O", "4a", 0.0291, 0.2686, 0.9927], ["O", "4a", 0.0449, 0.4346, 0.8631], ["O", "4a", 0.0507, 0.4276, 0.137], ["O", "4a", 0.0685, 0.0664, 0.8372], ["O", "4a", 0.0756, 0.0742, 0.162], ["O", "4a", 0.1953, 0.4158, 0.6382], ["O", "4a", 0.2015, 0.4211, 0.3615], ["O", "4a", 0.2058, 0.0683, 0.6523], ["O", "4a", 0.2117, 0.0625, 0.3483], ["O", "4a", 0.2309, 0.2571, 0.495], ["O", "4a", 0.3593, 0.3995, 0.5068], ["O", "4a", 0.3891, 0.1021, 0.5054]]}}, "values": {"formation_energy_eV_per_atom": -2.633, "energy_above_hull_meV_per_atom": 122, "cohesive_energy_eV_per_atom": 5.58, "band_gap_eV": 0.0, "states_at_fermi_level_per_eV_per_atom": 0.33, "unenhanced_sommerfeld_coefficient_mJ_per_K2_per_mol_of_atoms": 0.79, "density_g_per_cm3": 1.6, "volume_Å3_per_atom": 20.99, "magnetic_order": "ferromagnetic", "kind_of_order_is_decided_in_this_method": false, "net_moment_μB_per_formula_unit": 1.0, "dimensions_of_bonding": 3, "is_polar": true, "nearest_neighbours_Å": {"P–O": 1.51, "Al–O": 1.73, "Mg–O": 1.9}, "neighbours": {"Mg": "4 O (2 at 1.90, 1 at 1.92 and 1 at 1.94 Å) [MgO₄ tetrahedron, angles 97 to 117°]", "Al1 and Al2": "4 O at 1.73 to 1.74 Å [AlO₄ tetrahedron]", "P1, P2 and P3": "4 O at 1.51 to 1.54 Å", "O1, O4, O5 and O11": "1 P at 1.51 to 1.52 Å and 1 Mg at 1.90 to 1.94 Å", "O2, O3, O6, O7, O8, O9, O10 and O12": "1 P at 1.52 to 1.54 Å and 1 Al at 1.73 to 1.74 Å (P–O–Al 144 to 165°)"}, "lowest_mixture_of_other_formulas": [{"formula": "AlPO4", "space_group": "P3_221", "share_of_atoms": 0.667, "formation_energy_eV_per_atom": -2.86, "structure_is_from": "the Materials Project"}, {"formula": "Mg2P2O7", "space_group": "P2_1/c", "share_of_atoms": 0.306, "formation_energy_eV_per_atom": -2.772, "structure_is_from": "the Materials Project"}, {"formula": "O2", "space_group": "C2/m", "share_of_atoms": 0.028, "formation_energy_eV_per_atom": -0.028, "structure_is_from": "the Materials Project"}], "energy_above_that_mixture_meV_per_atom": 122}, "notes_on_the_results": {"notes": ["DFT reaches this structure both by itself and after a learned potential has taken the relaxation's first steps. No distortion of lower symmetry was looked for, except any that an order of spins or orbitals brings, so the crystal may be unstable against one.", "The crystal's relaxation moved far from the starting structure.", "Through its 4 O, Mg shares corners with 4 P. Through its 4 O, each Al shares corners with 4 P. Through their 4 O, P1 and P3 each share corners with 1 Mg and 3 Al. Through its 4 O, P2 shares corners with 2 Mg and 2 Al.", "The magnetic order is undecided, since the lowest states are too close to rank with confidence.", "Its Fermi level lies about 0.3 eV below a gap of about 5.9 eV, with 2 holes between them for every 36 atoms. The crystal's carriers and moments are those of holes in its anions' p bands. A functional without exact exchange spreads such holes too far, and so can a hybrid on the same symmetric structure. A real crystal would probably trap them, on single anions or in bonds between two, and not be a magnetic metal."]}, "run_times": {"relaxation_and_ground_state": ["The learned potential PET-MAD, first guess at the structure, which DFT may not use (36 atoms): 25 s on 4 vCPUs (AMD EPYC).", "r²SCAN single point, 20 runs: from 12 s (36 atoms, 30 k-points, light settings) to 4.6 min (72 atoms, 64 k-points, spin-polarised) on 16 vCPUs (AMD EPYC), summing to 20 min.", "r²SCAN relaxation, 3 runs (36 atoms, spin-polarised, 9 steps): from 50 s (16 k-points) to 2.1 min (48 k-points) on 16 vCPUs (AMD EPYC), summing to 4.6 min.", "r²SCAN single point with band energies, 2 runs (36 atoms, 128 k-points, spin-polarised): 1.8 min (bands at 13 k-points) and 3.3 min (bands at 112 k-points) on 16 vCPUs (AMD EPYC).", "Together these used 7.9 vCPU-hours."]}}